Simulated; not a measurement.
{"formula": "Nd3RuO7", "space_group": "Amm2", "property": "band gap", "method": {"name": "HSE06, without phonons or spin–orbit coupling", "program": "our DFT code", "known_error": "In our one test on a magnet of a 4d or 5d metal HSE06's gap was about 2 eV wider than the measured one, and in 44 magnetic insulators of 3d metals it missed by 0.7 eV on average."}, "notes": ["Whether the gap is direct is judged in the zone of the magnetic cell, which is 4 times as large as the crystal's primitive cell and folds its bands.", "Real 4f levels can lie within the gap, and absorb light below it.", "Excitations within a partly filled d shell can absorb light far below this gap.", "The remaining notes are on the crystal's structure and ground state.", "Nd is calculated as trivalent, with its 4f electrons held in the core, so their moment and levels are left out. Its PAW file is pslibrary's, regenerated with an added f projector that was set by agreement with VASP.", "r²SCAN can choose the wrong magnetic order, or give one to a crystal that really has none."], "caution": "The crystal's structure or ground state is in some doubt; see the notes after the results.", "structure": {"cell": {"a": 7.514, "b": 10.921, "c": 7.505}, "sites": [["Nd", "4c", 0.2475, 0, 0], ["Nd", "4d", 0, 0.2184, 0.3386], ["Nd", "4e", 0.5, 0.2252, 0.7235], ["Ru", "4c", 0.2515, 0, 0.5347], ["O", "2a", 0, 0, 0.4583], ["O", "2b", 0.5, 0, 0.6216], ["O", "4d", 0, 0.1331, 0.0582], ["O", "4e", 0.5, 0.1308, 0.0027], ["O", "8f", 0.2111, 0.1248, 0.7229], ["O", "8f", 0.2934, 0.127, 0.3628]], "relaxed_in": "r²SCAN", "starting_structure": "a calculated one from the Materials Project"}, "values": {"band_gap_eV": 2.53, "gap_type": "direct", "least_direct_gap_eV": 2.53}, "ground_state": {"method": "r²SCAN", "program": "our DFT code", "energy_above_hull_meV_per_atom": 0, "band_gap_eV": 1.25, "magnetic_order_without_4f_moments": "antiferromagnetic"}, "notes_on_the_results": {"notes": ["The remaining notes are on the crystal's structure and ground state.", "The crystal's relaxation began in space group P2_1/m with 44 atoms in the primitive cell, and didn't keep that symmetry, though it ended within 0.03 Å of some that it had lacked.", "The ground state leaves out spin–orbit coupling, which is strong on Ru, and can change or remove the moments, and with them the order and any gap."]}, "run_times": {"this_property": ["Our DFT code, HSE06 single point with band energies (88 atoms, 4 k-points, bands at 1 k-point, spin-polarised): 39 min on 32 vCPUs (Intel Xeon)."]}}